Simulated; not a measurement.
{"formula": "BaAgInTe3", "space_group": "P2_1/m", "property": "refractive index and optical absorption", "method": {"name": "r²SCAN+rVV10 by independent particles, moved to HSE06's gap, without excitons, local fields, phonons or spin–orbit coupling", "program": "dft", "known_error": "In our tests on 54 crystals with direct gaps over 1.2 eV, it missed the refractive index measured below the gap by 3% on average, while Abbe numbers were about a quarter too high, and absorption near the edge was often only half the measured."}, "notes": ["If p, d or f levels of Te form a band edge, spin–orbit coupling mixes them, which can brighten a weak or forbidden transition, though not one that parity forbids, and can shrink the spread between polarisations.", "The onsets share the error of HSE06's gap. In our tests on 80 compounds of Cu or Ag, HSE06 missed the measured gap by 0.35 eV on average, and was usually too narrow.", "The remaining notes are on the crystal's structure and ground state.", "r²SCAN+rVV10 puts Cu's and Ag's filled d levels too high, so such a compound's gap is typically 0.6 to 1.1 eV too narrow, and can close.", "With spin–orbit coupling a gap in r²SCAN+rVV10 is usually too narrow, so it needn't be nearer the real one than the gap without."], "caution": "Some of these results are doubtful; see the notes after them.", "structure": {"cell": {"a": 8.819, "b": 4.626, "c": 10.461, "beta": 98.12}, "sites": [["Ag", "2e", 0.086, 0.25, 0.4691], ["Ba", "2e", 0.3681, 0.25, 0.2303], ["In", "2e", 0.2154, 0.25, 0.805], ["Te", "2e", 0.3929, 0.25, 0.6085], ["Te", "2e", 0.697, 0.25, 0.0396], ["Te", "2e", 0.9113, 0.25, 0.6885]], "relaxed_in": "r²SCAN+rVV10", "starting_structure": "a calculated one from the Alexandria database"}, "values": {"refractive_index_at_long_wavelengths": 2.83, "electronic_permittivity": 7.99, "refractive_index_at_589_nm": 3.24, "refractive_index_at_589_nm_by_polarisation": {"at 29° from a": 3.19, "along b": 3.25, "at 21° from c": 3.3}, "birefringence_at_long_wavelengths": 0.06, "birefringence_at_589_nm": 0.104, "abbe_number": null, "onset_of_direct_absorption_at_1_per_μm_eV": 1.27, "onset_above_band_gap_eV": 0.25, "onset_of_direct_absorption_at_10_per_μm_eV": 2.24, "direct_absorption_at_589_nm_per_μm": 5.7, "efficiency_of_an_ideal_solar_cell_0.5_μm_thick_by_direct_absorption_percent": 25.5}, "ground_state": {"method": "r²SCAN+rVV10", "program": "dft", "energy_above_hull_meV_per_atom": 56, "magnetic_order": "none"}, "notes_on_the_results": {"notes": ["Every transition is moved up by 0.35 eV, which makes the least direct gap 1.02 eV, as in HSE06. That is also its band gap.", "The transition across r²SCAN+rVV10's least direct gap, at Γ, is weak: its Kane energy 2|p|²/m is 0.67 eV, as a mean over polarisations. The first transition at that point whose mean Kane energy is 1 eV or more lies 0.53 eV higher.", "Some polarisation reaches 1 per μm at 1.06 eV, and at 1.54 eV all of them do, a spread of 0.49 eV. The first polarisation lies along b and the last at 23° from a, 90° apart. In between, the strongest absorption falls back to 1.9 per μm, at 1.54 eV.", "Up to 8 eV, the mean ε₂, smoothed by 0.1 eV, has a peak of 11 at 4.6 eV.", "Light of 589 nm lies above the direct gap, so the index there is the real part of a complex one, which we haven't tested and which can change fast with the wavelength. The mean index rises by 0.2220 from 656 to 486 nm, for an Abbe number of 10.1, which doesn't count, since the crystal absorbs at or near those wavelengths.", "Sunlight (AM1.5G) offers 47.2 mA/cm² above the band gap of 1.02 eV, of which a film 500 nm thick on a mirror, with no reflection at its front, absorbs 38.3. With only the radiative loss of a perfect absorber with that gap, a film's efficiency would be 25.5%.", "Spin–orbit coupling, which is left out, narrows the least direct gap by 0.16 eV, and may move the onsets by as much. The absorption at 589 nm could then be much stronger."]}, "run_times": {"this_property": ["HSE06 single point with band energies (12 atoms, 48 k-points, bands at 2 k-points): 26 s on 32 vCPUs (AMD EPYC).", "HSE06 single point (12 atoms, 48 k-points): 21 s on 32 vCPUs (AMD EPYC).", "r²SCAN+rVV10 single point with independent-particle optics (12 atoms, 80 k-points, 173 bands, k·p interpolation between the k-points): 49 s on 16 vCPUs (AMD EPYC).", "r²SCAN+rVV10 single point with independent-particle optics (12 atoms, 80 k-points, 1 k-point for the optics, 31 empty bands): 24 s on 16 vCPUs (AMD EPYC).", "Together these used 45 vCPU-minutes."]}}